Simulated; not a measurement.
{"material": "amorphous SiO₂/largely crystalline HfO₂ with an oxide layer of 50% Sm and 50% Sr", "family": "dipole layers between amorphous silica and largely crystalline hafnia", "design": {"dopant": "Sm", "codopant": "Sr", "share": 50}, "added_cations_1e14_per_cm2": {"Sm": 3.63, "Sr": 3.63}, "method": "Learned potentials made this structure. NEP89 quenched the two films, and PET-MAD relaxed them, and then, with every mass set to 25 u, melted the middle of the stack at 5000 K, held it at 3200 K for 4.5 ps, cooled it to 1400 K in 9 ps and then to 100 K, and relaxed it. r²SCAN in our DFT code at 500 eV (PAW, Γ point, dipole correction) then relaxed it for up to 12 steps, towards 0.12 eV/Å. Atoms tagged 0 stayed where the potentials put them, and those tagged 2 moved as one body. The undoped stacks' and crystalline oxides' values were calculated beforehand in our DFT code, with the same PAW files. A threshold shift is the vacuum step of a blank, which is the same stack with a layer of HfO₂, less this stack's. The learned potential is poor for open 4f shells, so it melted Y in place of Sm, and only the DFT relaxation tells the two apart. There Sm is trivalent, with its 4f electrons held in the core, so their levels are left out of the gap.", "check_against_measurements": "This method missed its check: for six elements, differences between mean shifts were 0.32 V off, where 0.25 was allowed and predicting no change gives 0.44. That supports a large change's direction, and not its size. The other quantities are unchecked. No measured shift was compared for Sm. Measured with Sr alone, in other stacks: the most negative of five caps of unknown dose (Kirsch et al., Applied Physics Letters, 2008), whose shifts were 0.25 to 0.6 V in size (Sivasubramani et al., VLSI Symposium 2007).", "limits": "There is no silicon channel, gate metal or fixed charge, and the layer was put at the interface by hand. The potentials have no explicit long-range electrostatics. PET-MAD's energies favour large dipoles more than r²SCAN's do, so it probably exaggerates differences between layers. The slab's free faces can set its gap. The melt's height is fixed by an assumed volume for each oxide, which the added thickness mostly repeats.", "note": "This is one small glass. Its step scatters from glass to glass by 0.6 to 1.2 V, depending on the layer, so only the mean of many is a prediction. A state's shares are as our DFT code divides it among the atoms, and another division would give other shares.", "caution": "Some of these results are doubtful; see the notes after them.", "zero_of_the_shifts": "The blank only adds HfO₂ to HfO₂, which should shift nothing, yet its vacuum step lies 0.26 ± 0.05 V from that of the stack with no layer, for an unknown cause. So the zero of these shifts is unsure by about that much, and those from the blank were mostly more negative than the measured ones.", "threshold_shift_of_all_cells_V": {"mean": -0.923, "standard_error": 0.067, "cells": 128, "mean_from_the_stack_with_no_layer": -0.659}, "r2SCAN": {"vacuum_step_hafnia_less_silica_eV": -0.806, "slab_gap_eV": 3.844, "highest_filled_state_shares": {"Si": 0.03, "O": 0.95, "Hf": 0.0, "Sm": 0.0, "Sr": 0.02}, "lowest_empty_state_shares": {"Si": 0.03, "O": 0.59, "Hf": 0.2, "Sm": 0.11, "Sr": 0.07}, "threshold_shift_V": -0.442, "largest_force_left_eV_per_angstrom": 0.107, "dopants": {"Sm": {"effective_coordination_number": 6.37, "oxygen_bond_angstrom": 2.384, "share_of_its_oxygens_on_Si": 0.69, "share_of_its_oxygens_on_Hf": 0.38}, "Sr": {"effective_coordination_number": 3.9, "oxygen_bond_angstrom": 2.445, "share_of_its_oxygens_on_Si": 0.93, "share_of_its_oxygens_on_Hf": 0.2}}, "Si_O_Si_bridges": 39, "oxygens_on_one_Si": 18, "O_O_bonds": 0}, "structure_from_the_learned_potentials": {"cell_angstrom": [10.5, 10.5, 29.0], "elements": "Si O O O O O O Si O Si O O Si O Si Si O O O O O O O Si O Si Si Si O Si O O Si O Si O O O Si Si O O O O O O Si Si O O O O O O Si Si O O O O O Si Si O O O O Si O Si O Si Hf O O Hf O O Hf Hf Hf O O Hf O O Hf O O O O O O Hf Hf O O Hf O O O O O O O O Hf O O Hf O O Hf Hf O O Hf O O O O O O Hf O Hf O O O Hf O O O Hf Hf Hf Hf O O O O O Hf Hf Sm O Sm Sm O Sm O O Sr Sr O O O Sr O O O Sr", "tags": "111010101010111010011001010101100011111010010110000111001101001101000001211112221112221121212212111211121112221221221211222121111212212121212222111111111111111111", "positions_angstrom": [[5.845, 4.825, 13.662], [1.397, 8.835, 9.556], [10.395, 3.189, 14.944], [4.388, 4.452, 6.075], [0.636, 10.499, 11.771], [7.135, 4.186, 6.008], [10.15, 2.009, 17.378], [8.097, 5.47, 6.383], [7.637, 2.132, 12.136], [2.338, 1.19, 5.819], [6.592, 1.314, 9.806], [5.652, 2.505, 7.452], [5.616, 7.329, 9.6], [7.049, 6.594, 9.802], [8.456, 4.697, 11.805], [0.326, 8.301, 8.444], [8.221, 8.641, 11.679], [5.387, 7.601, 8.053], [7.51, 8.94, 6.986], [6.455, 10.453, 12.178], [2.683, 5.699, 11.865], [2.685, 3.723, 7.787], [7.8, 0.941, 7.577], [0.229, 1.851, 15.802], [9.202, 10.196, 5.431], [6.402, 1.394, 11.449], [0.176, 9.542, 5.762], [2.323, 8.134, 15.037], [9.549, 5.746, 5.682], [3.496, 2.302, 11.018], [9.052, 6.156, 11.466], [5.148, 8.707, 5.791], [6.307, 1.23, 8.224], [0.181, 9.492, 7.376], [1.282, 9.125, 11.178], [5.217, 6.016, 14.503], [9.499, 8.008, 9.402], [4.423, 6.437, 10.212], [7.363, 5.167, 9.106], [5.132, 10.328, 6.047], [7.459, 4.808, 13.136], [1.743, 5.409, 5.847], [5.978, 4.854, 8.289], [3.69, 3.787, 10.343], [0.517, 6.892, 7.654], [3.304, 1.543, 9.584], [3.942, 5.147, 11.087], [0.481, 6.482, 6.08], [0.49, 7.967, 5.294], [2.345, 2.781, 5.362], [3.814, 0.568, 5.502], [5.754, 8.656, 10.496], [9.652, 3.766, 12.332], [7.815, 4.205, 10.344], [2.765, 4.144, 6.217], [6.256, 7.944, 6.722], [5.13, 4.909, 12.187], [6.041, 8.062, 13.083], [8.501, 5.274, 7.959], [4.918, 1.927, 11.714], [6.557, 0.323, 5.384], [7.849, 10.387, 6.315], [6.604, 8.9, 11.869], [0.225, 7.978, 11.742], [1.267, 0.123, 5.19], [0.955, 2.642, 9.37], [5.297, 0.058, 7.673], [2.272, 2.344, 8.532], [1.971, 1.234, 7.403], [5.749, 4.013, 6.898], [7.004, 6.656, 6.103], [9.327, 7.659, 10.98], [9.948, 2.332, 23.375], [5.922, 4.158, 17.918], [7.29, 3.988, 20.125], [8.201, 4.044, 18.096], [8.064, 7.854, 16.106], [3.55, 4.081, 23.802], [2.108, 7.58, 22.28], [4.698, 5.829, 23.368], [0.556, 5.856, 19.702], [2.999, 7.718, 16.438], [4.346, 9.205, 18.465], [9.946, 5.832, 23.384], [5.948, 5.83, 21.783], [5.99, 0.579, 23.749], [0.546, 2.335, 19.544], [1.784, 4.122, 20.18], [8.798, 7.583, 23.81], [1.837, 0.597, 20.163], [8.802, 0.588, 23.81], [9.831, 0.732, 19.632], [8.799, 4.08, 23.805], [4.697, 9.327, 23.374], [0.333, 9.487, 19.567], [0.698, 9.325, 21.798], [7.055, 0.637, 20.24], [5.854, 2.366, 19.669], [7.9, 3.701, 16.158], [0.741, 4.083, 23.748], [7.008, 1.055, 15.863], [4.559, 0.738, 19.99], [9.952, 4.16, 19.123], [3.226, 9.328, 21.986], [9.863, 7.526, 19.398], [4.403, 6.357, 18.735], [6.046, 2.699, 16.418], [8.477, 2.333, 21.986], [0.742, 0.582, 23.748], [7.363, 7.582, 22.276], [1.779, 5.89, 18.157], [3.55, 7.58, 23.801], [9.949, 9.331, 23.385], [6.025, 5.639, 19.616], [8.476, 9.334, 21.999], [3.222, 5.83, 21.985], [3.172, 0.568, 18.575], [0.704, 2.331, 21.793], [4.664, 3.985, 20.101], [7.704, 5.958, 18.308], [0.696, 5.835, 21.796], [3.229, 2.329, 21.992], [5.991, 4.087, 23.748], [5.914, 9.579, 19.717], [3.55, 0.578, 23.804], [2.923, 7.685, 18.386], [7.398, 2.116, 18.204], [9.633, 9.472, 17.78], [1.072, 9.119, 14.82], [7.364, 0.583, 22.282], [1.854, 7.592, 20.162], [8.475, 5.833, 21.995], [5.99, 7.576, 23.744], [8.275, 7.941, 18.042], [7.361, 4.083, 22.276], [8.499, 0.607, 17.299], [4.697, 2.33, 23.381], [1.812, 9.502, 18.215], [5.951, 2.336, 21.798], [7.07, 9.599, 18.025], [0.74, 7.582, 23.758], [5.951, 9.326, 21.791], [2.112, 4.08, 22.276], [2.113, 0.579, 22.277], [2.209, 0.239, 13.526], [2.171, 6.778, 14.18], [8.356, 2.754, 14.186], [3.285, 4.204, 18.509], [2.099, 2.308, 18.28], [3.855, 7.368, 12.824], [6.823, 7.676, 19.984], [4.611, 1.952, 17.718], [5.636, 8.109, 15.646], [1.347, 4.434, 13.378], [2.446, 2.194, 12.242], [5.774, 3.409, 14.501], [9.486, 0.794, 15.336], [9.86, 1.806, 10.659], [3.587, 9.031, 14.379], [1.689, 1.343, 15.389], [2.715, 9.035, 11.888], [9.326, 8.907, 14.334]]}, "structure_after_r2SCAN": {"cell_angstrom": [10.5, 10.5, 29.0], "elements": "Si O O O O O O Si O Si O O Si O Si Si O O O O O O O Si O Si Si Si O Si O O Si O Si O O O Si Si O O O O O O Si Si O O O O O O Si Si O O O O O Si Si O O O O Si O Si O Si Hf O O Hf O O Hf Hf Hf O O Hf O O Hf O O O O O O Hf Hf O O Hf O O O O O O O O Hf O O Hf O O Hf Hf O O Hf O O O O O O Hf O Hf O O O Hf O O O Hf Hf Hf Hf O O O O O Hf Hf Sm O Sm Sm O Sm O O Sr Sr O O O Sr O O O Sr", "tags": "111010101010111010011001010101100011111010010110000111001101001101000001211112221112221121212212111211121112221221221211222121111212212121212222111111111111111111", "positions_angstrom": [[5.824, 4.984, 13.617], [1.419, 8.874, 9.504], [10.552, 3.417, 14.84], [4.388, 4.452, 6.075], [0.639, 10.674, 11.639], [7.135, 4.186, 6.008], [10.207, 2.455, 17.291], [8.097, 5.47, 6.383], [7.588, 2.276, 12.099], [2.338, 1.19, 5.819], [6.571, 1.345, 9.806], [5.652, 2.505, 7.452], [5.665, 7.419, 9.6], [7.073, 6.647, 9.775], [8.443, 4.824, 11.774], [0.326, 8.301, 8.444], [8.297, 8.763, 11.656], [5.387, 7.601, 8.053], [7.51, 8.94, 6.986], [6.524, 10.536, 12.196], [2.596, 5.805, 11.64], [2.685, 3.723, 7.787], [7.8, 0.941, 7.577], [0.361, 2.136, 15.775], [9.202, 10.196, 5.431], [6.389, 1.464, 11.451], [0.176, 9.542, 5.762], [2.337, 8.364, 14.893], [9.549, 5.746, 5.682], [3.532, 2.44, 10.97], [9.11, 6.261, 11.461], [5.148, 8.707, 5.791], [6.307, 1.23, 8.224], [0.181, 9.492, 7.376], [1.302, 9.291, 11.097], [5.214, 6.135, 14.521], [9.504, 8.05, 9.396], [4.451, 6.569, 10.204], [7.352, 5.21, 9.09], [5.132, 10.328, 6.047], [7.415, 5.003, 13.053], [1.743, 5.409, 5.847], [5.978, 4.854, 8.289], [3.888, 3.868, 10.249], [0.517, 6.892, 7.654], [3.325, 1.609, 9.584], [3.919, 5.247, 11.001], [0.481, 6.482, 6.08], [0.49, 7.967, 5.294], [2.345, 2.781, 5.362], [3.814, 0.568, 5.502], [5.825, 8.746, 10.495], [9.627, 3.878, 12.278], [7.817, 4.285, 10.335], [2.765, 4.144, 6.217], [6.256, 7.944, 6.722], [5.028, 5.092, 12.195], [6.148, 8.136, 13.075], [8.501, 5.274, 7.959], [4.873, 1.912, 11.736], [6.557, 0.323, 5.384], [7.849, 10.387, 6.315], [6.69, 8.99, 11.867], [0.297, 8.121, 11.71], [1.267, 0.123, 5.19], [0.957, 2.664, 9.35], [5.297, 0.058, 7.673], [2.272, 2.344, 8.532], [1.971, 1.234, 7.403], [5.749, 4.013, 6.898], [7.004, 6.656, 6.103], [9.397, 7.761, 10.989], [9.833, 2.888, 23.262], [5.833, 4.596, 17.792], [7.19, 4.527, 20.016], [8.097, 4.575, 17.982], [7.97, 8.25, 16.12], [3.435, 4.636, 23.688], [1.993, 8.135, 22.166], [4.584, 6.384, 23.254], [0.473, 6.348, 19.593], [2.957, 8.066, 16.34], [4.289, 9.726, 18.338], [9.831, 6.387, 23.27], [5.833, 6.386, 21.669], [5.875, 1.134, 23.636], [0.495, 2.849, 19.416], [1.69, 4.652, 20.052], [8.684, 8.138, 23.697], [1.724, 1.115, 20.03], [8.687, 1.144, 23.696], [9.72, 1.214, 19.419], [8.684, 4.635, 23.692], [4.582, 9.882, 23.26], [0.283, 9.97, 19.466], [0.583, 9.88, 21.685], [6.952, 1.195, 20.138], [5.772, 2.899, 19.562], [7.867, 4.191, 16.046], [0.626, 4.638, 23.634], [7.163, 1.494, 15.825], [4.454, 1.277, 19.869], [9.87, 4.673, 18.964], [3.111, 9.884, 21.872], [9.754, 8.005, 19.389], [4.381, 6.92, 18.551], [6.056, 3.064, 16.353], [8.362, 2.888, 21.872], [0.627, 1.137, 23.635], [7.248, 8.137, 22.163], [1.671, 6.454, 18.041], [3.435, 8.135, 23.687], [9.834, 9.886, 23.272], [5.921, 6.169, 19.531], [8.362, 9.889, 21.885], [3.107, 6.385, 21.871], [3.102, 1.069, 18.424], [0.59, 2.886, 21.679], [4.571, 4.539, 19.964], [7.554, 6.466, 18.215], [0.581, 6.39, 21.683], [3.114, 2.884, 21.878], [5.876, 4.642, 23.635], [5.823, 10.131, 19.612], [3.436, 1.133, 23.691], [2.852, 8.211, 18.276], [7.371, 2.633, 18.128], [9.632, 9.853, 17.677], [1.086, 9.338, 14.642], [7.249, 1.138, 22.168], [1.77, 8.136, 20.047], [8.36, 6.388, 21.882], [5.875, 8.132, 23.631], [8.183, 8.423, 18.051], [7.246, 4.638, 22.163], [8.576, 1.064, 17.356], [4.582, 2.885, 23.267], [1.748, 9.997, 18.092], [5.836, 2.892, 21.684], [7.086, 10.143, 18.018], [0.625, 8.137, 23.644], [5.836, 9.881, 21.678], [1.997, 4.635, 22.162], [1.998, 1.134, 22.164], [2.291, 0.51, 13.44], [2.214, 6.972, 14.088], [8.392, 2.902, 14.203], [3.246, 4.751, 18.235], [2.057, 2.819, 18.18], [3.905, 7.529, 12.651], [6.731, 8.214, 19.891], [4.569, 2.361, 17.554], [5.584, 8.199, 15.621], [1.256, 4.74, 13.221], [2.445, 2.495, 12.156], [5.75, 3.549, 14.394], [9.627, 1.068, 15.343], [9.772, 1.955, 10.6], [3.63, 9.223, 14.25], [1.826, 1.554, 15.49], [2.756, 9.26, 11.755], [9.281, 9.235, 14.414]]}, "notes_on_the_results": {"known_limit": "Where our DFT code holds a lanthanide's 4f shell in the core, it uses pslibrary's PAW files with an added f projector. That projector was set by agreement with VASP, so a repeat in VASP isn't wholly independent. "}, "run_times": ["melt and quench of 2 cells with the learned potential PET-MAD, 64 runs (162 atoms): 2,085 to 5,682 s each on 4 vCPUs (AMD EPYC, Intel Xeon).", "r²SCAN relaxation in our DFT code, 128 runs (162 atoms): 158 to 825 s each on 16 vCPUs (AMD EPYC, Intel Xeon).", "HSE06 single point in our DFT code, 4 runs (162 atoms): 717 to 1,024 s each on 16 vCPUs (Intel Xeon)."]}